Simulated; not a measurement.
{"formula": "TiPt8", "space_group": "I4/mmm", "property": "barrier to an atom's migration", "of": {"atom": "Pt", "mechanism": "vacancy", "path": "the easiest"}, "method": {"name": "r²SCAN in a supercell, on paths from nudged elastic bands in the learned potential PET-MAD", "program": "The DFT code, with UPET 0.3.1 and ASE 3.30 for the paths"}, "notes": ["The barrier is the least energy, above the lowest form of one isolated vacancy, at which the hops that were found join into an endless path. The energy to make the vacancy, its binding to other defects, and zero-point motion are left out.", "The supercell has 72 atoms and repeats every 11.4 Å, with the crystal's lattice held. The vacancy is neutral, since the crystal is a metal.", "The potential's own values, the neighbours at the saddle and the size corrections come from structures that the learned potential PET-MAD relaxed and DFT didn't. The potential was trained on r²SCAN.", "Each energy has its own size correction, for the strain between the defect and its periodic copies, which the potential finds in a cell of 288 atoms.", "An element's sites are numbered in the order in which the structure lists them.", "Fixed settings of the search for hops, unless a run says otherwise: BFGS relaxes the defect's forms to 0.015 eV/Å or for 150 steps, whichever comes first. A band starts with 5 to 9 images between its ends, and has springs of 1 eV/Å² and the improved tangent. FIRE moves it to 0.3 eV/Å or for 25 steps, and then, with its top image climbing and looser limits for the others, to 0.04 eV/Å or for 80 steps. A band that passes a resting place is split there. A top image that hasn't settled is then moved on its own, by BFGS. A hop is given up if its ends relax to other places, if over 0.12 eV/Å is left on its top image, or if an atom jumps over 2.2 Å between images. In a larger cell BFGS relaxes each form and saddle to 0.01 eV/Å or for 110 steps, with a saddle kept from moving along its band. Any band still running 120 minutes into the search is stopped, and so is any relaxation at 180 minutes.", "Fixed settings of DFT's correction of a hop: it takes up to 10 quasi-Newton steps, which start from the potential's force constants and move no atom over 0.2 Å. They end once the next is predicted to change the energy by under 0.02 eV, or 0.06 after the last that is allowed, and that change is added. A saddle whose first forces reach 0.15 eV/Å (rms) is also tested by a step off it.", "The values leave out spin–orbit coupling."], "caution": "Some of these results are doubtful; see the notes after them.", "values": {"barrier_eV": 1.53, "path_crosses_the_crystal": "in all three directions", "hops_calculated_in_DFT": [{"between": "Pt1 and Pt1", "length_Å": 2.86, "saddle_above_the_lowest_form_eV": 1.53}, {"between": "Pt1 and Pt2", "length_Å": 2.76, "saddle_above_the_lowest_form_eV": 1.75}], "neighbours_of_the_moving_atom": {"at_the_limiting_saddle": "6 Pt at 2.55 to 2.95 Å and 2 Ti at 3.01 Å", "nearest_other_atom_there": "Pt at 3.57 Å", "nearest_Pt_there_had_they_not_moved": "2.40 to 3.12 Å", "nearest_Pt_when_it_is_on_its_lattice_site": "10 at 2.70 to 2.86 Å"}, "size_correction_in_the_barrier_eV": 0.03, "by_the_learned_potential_alone": {"barrier_eV": 1.64, "energies_along_the_limiting_hop_without_size_correction_eV": [0.0, 0.43, 1.22, 1.62, 1.3, 0.48, 0.0], "limiting_hop_bows_by_Å": 0.0}}, "structure": {"cell": {"a": 8.346, "c": 3.915}, "sites": [["Ti", "2a", 0, 0, 0], ["Pt", "8h", 0.3382, 0.3382, 0], ["Pt", "8i", 0.3289, 0, 0]], "relaxed_in": "r²SCAN", "starting_structure": "a measured one from the Crystallography Open Database"}, "ground_state": {"method": "r²SCAN", "program": "dft", "energy_above_hull_meV_per_atom": 0, "magnetic_order": "none"}, "notes_on_the_results": {"notes": ["As the potential relaxes it, without DFT, the vacancy is lowest at Pt1. It is 0.39 eV higher at Pt2.", "For the lowest vacancy, the limiting saddle and the other saddle, DFT's energy is that of a structure which the potential relaxed and DFT didn't, since DFT's forces on it were already small. The path that was followed crosses the crystal along c. With other hops, which only the potential followed here and puts no higher than the limiting one, a path crosses the crystal in all three directions. Only hops between Pt's own sites were tried, though in an alloy a path through another element's may be lower.", "On the potential's vacancy and saddle, r²SCAN found forces of 0.06 eV/Å (rms), so small that the energy to be gained by relaxing was only estimated.", "Joining hops into one network in all three directions takes 1.53 eV, by a calculation that rests partly on structures which only the potential relaxed.", "In the supercell the potential has 1.62 eV for the saddle that limits its own easiest path, and on the same structures, with no atom moved, a second potential, PET-OMat, has 1.58 eV.", "The search follows a limited number of forms and hops, and can miss a lower path. Of 11 candidate hops, 6 were followed to a saddle."]}, "run_times": {"this_property": ["The learned potential PET-MAD, relaxations and nudged elastic bands for a vacancy's hops (71 atoms, at least 6 paths, minima and saddles relaxed again with 287 atoms): 2.1 min on 16 vCPUs (AMD EPYC).", "The learned potential PET-MAD, finite-difference Hessian to precondition DFT's steps, 3 runs (71 atoms): 2.2 to 2.8 min each on 4 vCPUs (AMD EPYC), summing to 7.8 min.", "r²SCAN single point, 3 runs (71 atoms, 75 k-points): 8.6 to 37 min each on 16 vCPUs (AMD EPYC), summing to 58 min.", "Together these used 17 vCPU-hours."]}}